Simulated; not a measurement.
{"formula": "Sc5ZrAl6", "space_group": "Immm", "property": "relaxed structure and formation energy", "method": {"name": "r²SCAN", "program": "dft", "known_error": "On alloys and other crystals with few anions or none in our tests, it missed measured formation enthalpies by 0.05 eV per atom and volumes by 1.5% on average. Its competing phases and elements may have used any of our builds. Put on one zero, their energies agreed within 0.13 meV per atom in nine of ten, but about one magnetic run in fifty ended in another state."}, "notes": ["A learned potential took the relaxation's first steps, and DFT finished it. No distortion of lower symmetry was looked for, except any that an order of spins or orbitals brings, so the crystal may be unstable against one.", "The hull is built from a list of measured and predicted phases of these elements, in the same method. Most of those were relaxed by a learned potential and then loosely by DFT, which in a few left the potential's cell as it was.", "In our tests the cohesive energies of 22 transition metals missed by 0.4 eV per atom on average, and a compound carries its elements' errors in proportion.", "The states at the Fermi level are averaged over about 0.1 eV.", "A label such as Sc1 counts that element's sites, in the structure's order.", "The formation energy is relative to hcp Sc (ferromagnetic in r²SCAN, unlike the real metal; the moments lower that metal by about 40 meV per Sc atom), ω-Zr (lower in r²SCAN than its usual form) and fcc Al.", "Our list of phases has no other structure of this formula, so none was compared."], "values": {"formation_energy_eV_per_atom": -0.45, "energy_above_hull_meV_per_atom": 39, "cohesive_energy_eV_per_atom": 4.4, "band_gap_eV": 0.0, "states_at_fermi_level_per_eV_per_atom": 0.46, "unenhanced_sommerfeld_coefficient_mJ_per_K2_per_mol_of_atoms": 1.08, "density_g_per_cm3": 3.46, "volume_Å3_per_atom": 19.11, "magnetic_order": "none", "dimensions_of_bonding": 3, "is_polar": false, "nearest_neighbours_Å": {"Sc–Al": 2.89, "Zr–Al": 2.93}, "neighbours": {"Sc1": "8 Al (4 at 2.90 and 4 at 2.91 Å), 2 Zr at 3.38 Å and 4 Sc at 3.39 Å", "Sc2": "8 Al (2 at 2.90 and 6 at 2.93 Å), 2 Zr at 3.33 Å and 4 Sc (2 at 3.36 and 2 at 3.38 Å)", "Sc3": "8 Al (2 at 2.89, 4 at 2.91 and 2 at 2.93 Å) and 6 Sc (2 at 3.36, 2 at 3.38 and 2 at 3.39 Å)", "Zr": "8 Al (4 at 2.93 and 4 at 2.94 Å) and 6 Sc (4 at 3.33 and 2 at 3.38 Å)", "Al1": "6 Sc (4 at 2.90 and 2 at 2.93 Å) and 2 Zr at 2.94 Å", "Al2": "7 Sc (1 at 2.89, 3 at 2.91 and 3 at 2.93 Å) and 1 Zr at 2.93 Å"}, "shortest_distances_of_other_pairs_Å": {"Al–Al": 3.33}, "lowest_mixture_of_other_formulas": [{"formula": "ScAl", "space_group": "Pbam", "share_of_atoms": 0.833, "formation_energy_eV_per_atom": -0.479, "structure_is_from": "OQMD"}, {"formula": "Zr6Al7", "space_group": "R-3m", "share_of_atoms": 0.108, "formation_energy_eV_per_atom": -0.558, "structure_is_by_analogy": true}, {"formula": "Zr4Al3", "space_group": "P6/mmm", "share_of_atoms": 0.058, "formation_energy_eV_per_atom": -0.512, "structure_is_from": "the Materials Project"}], "energy_above_that_mixture_meV_per_atom": 39}, "structure": {"cell": {"a": 4.759, "b": 6.768, "c": 14.241}, "sites": [["Sc", "2a", 0, 0, 0], ["Sc", "4i", 0, 0, 0.3361], ["Sc", "4j", 0.5, 0, 0.1691], ["Zr", "2d", 0.5, 0, 0.5], ["Al", "4h", 0, 0.2543, 0.5], ["Al", "8l", 0, 0.2471, 0.167]], "relaxed_in": "r²SCAN", "before_relaxation": {"source": "a calculated one from the Alexandria database", "space_group": "Immm", "cell": {"a": 4.792, "b": 6.722, "c": 14.321}, "sites": [["Sc", "2a", 0, 0, 0], ["Sc", "4i", 0, 0, 0.3359], ["Sc", "4j", 0.5, 0, 0.1688], ["Zr", "2d", 0.5, 0, 0.5], ["Al", "4h", 0, 0.254, 0.5], ["Al", "8l", 0, 0.2472, 0.1671]]}}, "notes_on_the_results": {"notes": ["The relaxed crystal is itself among the listed phases, one from Alexandria.", "No lower state came from starting with parallel spins."]}, "run_times": {"relaxation_and_ground_state": ["The learned potential PET-MAD, first guess at the structure, which DFT may not use (12 atoms): 10 s on 4 vCPUs (AMD EPYC).", "r²SCAN single point, 4 runs (12 atoms): from 9 s (144 k-points, light settings) to 19 s (144 k-points, spin-polarised, light settings) on 4 vCPUs (AMD EPYC), summing to 59 s.", "r²SCAN single point (12 atoms, 432 k-points): 7 s on 16 vCPUs (AMD EPYC).", "r²SCAN relaxation (12 atoms, 200 k-points, 6 steps): 13 s on 16 vCPUs (AMD EPYC).", "r²SCAN single point with band energies (12 atoms, 192 k-points, bands at 175 k-points): 8 s on 16 vCPUs (AMD EPYC).", "Together these used 12 vCPU-minutes."]}}